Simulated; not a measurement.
{"formula": "CaGa2O4", "space_group": "P2_1/c", "property": "point defect", "of": {"defect": "Si on Ga's site", "site": ["Ga", "4e", 0.2898, 0.6096, 0.6177]}, "method": {"name": "DD-RSH-CAM supercell at one k-point, with the atoms held where r²SCAN left them after a search in PBEsol, and corrected for its size", "program": "VASP 6.6.1, with our DFT code for the band gap and the permittivities, and pydefect 0.10.1 for the correction", "known_error": "Seventeen donors' levels were 0.19 eV from measured ones on average, but the six deeper than 0.1 eV were 0.4 off and the worst 1.7."}, "notes": ["Only the nearest neighbours are listed, so longer bonds may be left out.", "The remaining notes are on the crystal's structure and ground state.", "The gap in r²SCAN is typically 20 to 30% too narrow, by our tests."], "caution": "Some of these results are doubtful; see the notes after them.", "structure": {"cell": {"a": 7.967, "b": 8.807, "c": 10.588, "beta": 94.86}, "sites": [["Ca", "4e", -0.0009, 0.2127, 0.1297], ["Ca", "4e", 0.4615, 0.236, 0.1468], ["Ga", "4e", 0.1749, 0.554, 0.1392], ["Ga", "4e", 0.2356, 0.059, 0.3698], ["Ga", "4e", 0.2898, 0.6096, 0.6177], ["Ga", "4e", 0.3011, 0.0951, 0.8907], ["O", "4e", 0.029, 0.5285, 0.825], ["O", "4e", 0.1362, 0.7426, 0.0702], ["O", "4e", 0.2085, 0.0703, 0.044], ["O", "4e", 0.2317, 0.2454, 0.2856], ["O", "4e", 0.2753, 0.0848, 0.5411], ["O", "4e", 0.2752, 0.587, 0.303], ["O", "4e", 0.3723, 0.5633, 0.7819], ["O", "4e", 0.4871, 0.6639, 0.5525]], "relaxed_in": "r²SCAN", "starting_structure": "a measured one from the Crystallography Open Database"}, "values": {"host_band_gap_eV": 6.8, "stable_charges": [1, 0], "transition_levels": [{"charges": "+1/0", "above_valence_band_eV": 6.76, "below_conduction_band_eV": 0.05, "kind": "shallow donor"}]}, "ground_state": {"method": "r²SCAN", "program": "our DFT code", "energy_above_hull_meV_per_atom": 1, "magnetic_order": "none"}, "notes_on_the_results": {"notes": ["Charges from +1 to −1 were calculated, in a supercell of 112 atoms whose images lie 11.9 Å apart. There, at one mean-value k-point, away from Γ, VASP relaxed 13 defect structures with PBEsol, and then, with r²SCAN, the best at each charge that the defect held. A relaxation stops, often at its first step in the second functional, once it is predicted to gain under 4 meV more in the first or 8 meV in the second, and that gain is counted. One that runs out of steps may have up to 50 meV left. The size correction (after Kumagai and Oba) uses a static permittivity of 9.2 to 11.5 by axis. Of three sites it is on the one that is lowest at a charge of +1, by 0.05 and 0.19 eV in PBEsol. Its other charges were started only there, and on another site its levels may differ. Of the four sites that Ga has, only three were calculated.", "VASP then ran DD-RSH-CAM on three of the defect's structures and on the perfect cell, with the atoms held. Those are the states that were stable in r²SCAN or might become so, and the hybrid hasn't tested any other charge. The valence-band top is the perfect cell's highest level, moved by r²SCAN's step from its k-point to the true top, and the gap of 6.8 eV is DD-RSH-CAM's by our DFT code. DD-RSH-CAM's share of exact exchange falls from 100% at short range to 31% at long range, which is the inverse of the crystal's electronic permittivity, and is half way between at 0.4 Å.", "As the Fermi level rises through the gap, the defect's charge goes from +1 to 0. (+1/0) is shallow: no deeper state of its electron was found, and a hydrogen-like model with a calculated band mass of 0.38 free-electron masses binds it by roughly 0.047 eV. No negative state was found to be stable in the gap (though the crossing (+1/−1) lies only 0.12 eV inside the conduction band).", "Counting from the valence-band top, the study from r²SCAN's energies, in HSE06's gap of 4.9 eV, has (+1/0) shallow, about 0.047 eV from the conduction-band bottom by a hydrogen-like model.", "At a charge of +1, it has 4 O at 1.64 Å, where Ga had 4 O at 1.83 to 1.86 Å.", "In DD-RSH-CAM some of the charge is in a band at a charge of 0, so that state is left out.", "At a charge of −1, DD-RSH-CAM leaves a force of 0.8 eV/Å, net of any in the perfect cell, on an atom of a localised state that misses being stable by 0.29 eV, so that state might gain up to some tenths of an eV by relaxing.", "At a charge of −1 the extra electrons spread widely from each of the search's usual starting structures that settled in PBEsol, whose conduction band lies too low. So four distorted starting structures were relaxed again at a k-point where that band lies 0.54 eV higher. The lowest structure that kept those electrons localised was relaxed in r²SCAN at the usual k-point, and kept them there too.", "These further numbers aren't settled. A state at a charge of 0 isn't counted, since some of the charge is in a band. If it is counted, then by DD-RSH-CAM's own states, at +1, 0 and −1, (+1/0) lies 0.05 eV inside the conduction band. The energy of so spread an electron depends on the cell. At its one k-point, the perfect crystal's lowest empty level lies 0.56 eV above the conduction-band bottom, and the electron gains up to 0.48 eV by exchange with itself.", "A shallow level's depth isn't the hybrid's own, since the model takes its mass and permittivity from the study in r²SCAN. In our tests on nine oxides of Zn, Cd or main-group metals, DD-RSH-CAM's gap was always wider than the measured one, by 0.7 eV on average. So this gap may be too wide, and levels may lie nearer one edge or both than is given.", "Another form of this crystal is 3 meV per atom lower, so this one may be unstable to a distortion that this supercell can't hold."]}, "run_times": {"this_property": ["Our DFT code, r²SCAN DFPT permittivity and Born charges with their ground state (56 atoms, 18 k-points, further k-points of its own for the field's response): 92 s on 16 vCPUs (AMD EPYC).", "Our DFT code, RPA@r²SCAN dielectric matrix at one q-point with its ground state (56 atoms, 1 k-point, 3,088 empty bands, 100 eV screening cutoff): 3.1 min on 16 vCPUs (AMD EPYC).", "Our DFT code, DD-RSH-CAM single point (56 atoms, 8 k-points): 4.3 min on 32 vCPUs (AMD EPYC).", "Our DFT code, r²SCAN single point (56 atoms, 18 k-points): 14 s on 16 vCPUs (AMD EPYC).", "Our DFT code, HSE06 single point (56 atoms, 8 k-points): 2.6 min on 32 vCPUs (AMD EPYC).", "Our DFT code, r²SCAN single point with band energies (56 atoms, 36 k-points, bands at 4 k-points): 22 s on 16 vCPUs (AMD EPYC).", "Our DFT code, r²SCAN DFPT Γ-point phonons, permittivity and Born charges with their ground state (56 atoms, 18 k-points, further k-points of its own for the field's response): 12 min on 16 vCPUs (AMD EPYC).", "pydefect, finite-size charge corrections, 15 runs: 2 to 3 s each on 4 vCPUs (AMD EPYC), summing to 36 s.", "Its runs, timed or not, include those on the perfect crystal, and the semilocal search for the defect's structures."]}}